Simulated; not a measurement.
{"formula": "Sb(SH)S", "space_group": "Pnma", "property": "spin–orbit splittings at the band edges", "method": {"name": "r²SCAN with spin–orbit coupling", "program": "dft", "known_error": "In our tests on 11 semiconductors with no atom heavier than tellurium, r²SCAN's split-off energies were typically 5% under the measured ones (in Carrier and Wei, arXiv:cond-mat/0403409), while its gaps are usually too narrow, and its spin splittings have had only one test against measurement (Sakano et al., arXiv:1205.3005)."}, "notes": ["The bands, and so the gap, were made self-consistent with spin–orbit coupling, with no atom moved.", "The crystal has an inversion, which with time reversal keeps every level twofold, so no band's spins are split.", "Coordinates of k are in the reciprocal axes of the conventional cell.", "The remaining notes are on the crystal's structure and ground state.", "The gap in r²SCAN+rVV10 is typically 20 to 30% too narrow, by our tests."], "caution": "The crystal's structure or ground state is in some doubt; see the notes after the results.", "values": {"r²SCAN_gap_without_the_coupling_eV": 2.01, "r²SCAN_gap_with_the_coupling_eV": 1.95, "valence_top_at": "near k = (0, 0.24, 0)", "conduction_bottom_at": "near k = (0.24, 0, 0.35)", "valence_spin_splitting_meV": 0, "valence_spin_splitting_coefficient_α_eV_Å": 0, "conduction_spin_splitting_meV": 0, "conduction_spin_splitting_coefficient_α_eV_Å": 0}, "structure": {"cell": {"a": 8.409, "b": 3.913, "c": 9.829}, "sites": [["Sb", "4c", 0.1028, 0.25, 0.1463], ["H", "4c", 0.4063, 0.25, 0.8984], ["S", "4c", 0.0278, 0.25, 0.6917], ["S", "4c", 0.3361, 0.25, 0.4558]], "relaxed_in": "r²SCAN+rVV10", "starting_structure": "a calculated one from the Alexandria database"}, "ground_state": {"method": "r²SCAN+rVV10", "program": "dft", "energy_above_hull_meV_per_atom": 0, "magnetic_order": "none"}, "notes_on_the_results": {"notes": ["Without the coupling, neither edge is a threefold level that lies clear of the other bands, so no split-off energy is given.", "The remaining notes are on the crystal's structure and ground state.", "The crystal's relaxation moved far from the starting structure."]}, "run_times": {"this_property": ["r²SCAN single point, 2 runs (16 atoms): 6 s (36 k-points) and 11 s (126 k-points) on 4 vCPUs (AMD EPYC).", "r²SCAN single point with band energies, 2 runs (16 atoms, 36 k-points): 5 s (bands at 69 k-points) and 10 s (bands at 44 k-points) on 16 vCPUs.", "r²SCAN single point with band energies, 3 runs (16 atoms, 36 k-points): from 8 s to 15 s (both of those: bands at 15 k-points) on 4 vCPUs, summing to 34 s.", "r²SCAN+SOC single point with band energies (16 atoms, 36 k-points, with a search for the band edges over many further k-points): 18 s on 16 vCPUs (Intel Xeon).", "Together these used 12 vCPU-minutes."]}}